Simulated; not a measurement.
{"formula": "La2O2S", "space_group": "P-3m1", "property": "quasiparticle band gap", "method": {"name": "G₀W₀ from r²SCAN with the DFT code's correction for the incomplete basis and the self-energy's off-diagonal terms, without phonons or spin–orbit coupling, but for the values that name the coupling", "program": "The DFT code, with the basis correction and the off-diagonal terms from", "known_error": "In our tests on 3 compounds of La or Th, G₀W₀ from r²SCAN with the basis correction and the off-diagonal terms missed 3 measured band gaps by 0.4 eV on average (by 7% in the median) and by 0.6 at worst, and was always too wide. Spin–orbit coupling was included in those tests."}, "notes": ["For the gap with spin–orbit coupling, each band edge is moved as the coupling moves it in r²SCAN.", "Excitons absorb light below this gap: by some tens of meV in a covalent semiconductor, by up to several tenths of an eV in an oxide, and by 1 to 4 eV where molecular ions or separate groups, such as NO₂⁻ or VO₄³⁻, hold them."], "values": {"band_gap_eV": 4.59, "gap_type": "indirect", "valence_top_at": "A", "conduction_bottom_at": "K", "least_direct_gap_eV": 4.92, "least_direct_gap_at": "Γ", "numerical_error_eV": 0.25, "quasiparticle_weight_at_valence_top": 0.78, "quasiparticle_weight_at_conduction_bottom": 0.82, "gap_between_the_same_states_in_r²SCAN_eV": 3.38, "gap_between_the_same_states_with_bare_exchange_eV": 11.0, "band_gap_with_spin_orbit_eV": 4.54, "least_direct_gap_with_spin_orbit_eV": 4.88}, "structure": {"cell": {"a": 4.059, "c": 6.963}, "sites": [["La", "2d", "1/3", "2/3", 0.2807], ["O", "2d", "1/3", "2/3", 0.6277], ["S", "1a", 0, 0, 0]], "relaxed_in": "r²SCAN", "starting_structure": "a measured one from the Crystallography Open Database"}, "ground_state": {"method": "r²SCAN", "program": "dft", "energy_above_hull_meV_per_atom": 0, "band_gap_eV": 3.38, "magnetic_order": "none"}, "notes_on_the_results": {"notes": ["On 72 k-points, with the screening and the empty bands cut off at 100 eV, G₀W₀'s gap is an unconverged 4.58 eV between the two states that form the edges with the basis correction, but before the bands mix. Extrapolating the mesh, from 24 and 72 points, changes that by 0.00 eV. The DFT code's own correction for the incomplete basis, taken from two further runs on that finer mesh, one without it and one with it and with the program's own choice of bands and screening cutoff, changes it by +0.11 eV. The self-energy's off-diagonal terms, which let the bands mix, are from one more run on that mesh, with more bands, and change the gap by −0.10 eV. The numerical error is about ±0.25 eV, mostly from the basis. The basis's share of that error isn't measured for this crystal, but is taken as 40% of the correction, and at least 0.25 eV. That of the mixing is taken as 1% of the gap.", "r²SCAN can mix the empty f levels of La with the d levels, which the off-diagonal terms can undo.", "The weights Z, the gaps between the same states and any remark on the bands' order are for the states before they mix.", "The compact f levels of La converge very slowly with the basis in GW, so where they form a band edge, the gap rests on the DFT code's correction for that basis, and may be off by a few tenths of an eV.", "The quasiparticle equation is linearised, but for the off-diagonal terms' effect, which is the difference between its roots with and without them. The weights Z are from the runs without the basis correction.", "The DFT code gives the quasiparticle levels and their correction for the basis, and our own scripts extrapolate them in k-points and interpolate them onto a denser mesh of k-points."]}, "run_times": {"this_property": ["G₀W₀@r²SCAN quasiparticle energies with their ground state, 2 runs (5 atoms, 246 bands, 100 eV screening cutoff): 11 s (24 k-points) and 21 s (72 k-points) on 4 vCPUs (Intel Xeon).", "r²SCAN single point with band energies (5 atoms, 144 k-points, bands at 9 k-points): 4 s on 4 vCPUs (Intel Xeon).", "G₀W₀@r²SCAN quasiparticle energies without the basis correction, with their ground state (5 atoms, 72 k-points, 246 bands, 100 eV screening cutoff): 35 s on 4 vCPUs (Intel Xeon).", "G₀W₀@r²SCAN quasiparticle energies with the basis correction, with their ground state (5 atoms, 72 k-points, 183 bands, 100 eV screening cutoff): 41 s on 4 vCPUs (Intel Xeon).", "G₀W₀@r²SCAN quasiparticle energies with the basis correction and off-diagonal terms, with their ground state (5 atoms, 72 k-points, 224 bands, 100 eV screening cutoff): 61 s on 4 vCPUs (Intel Xeon).", "r²SCAN+SOC single point with band energies (5 atoms, 144 k-points, with a search for the band edges over many further k-points): 4 s on 16 vCPUs (AMD EPYC).", "Together these used 13 vCPU-minutes."]}}